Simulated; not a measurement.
{"formula": "LiMgInMo3O12", "space_group": "P-1", "property": "surface energy and band edges", "of": {"face": "(0 1 0)", "termination": "O, with 2 O at 0.71 Å and Mo at 1.35 Å beneath it as cut"}, "method": {"name": "r²SCAN on a slab, with HSE06 for the band edges that are marked so", "program": "dft", "known_error": "In our tests on ten faces, ionisation energies were on average 0.4 eV off in HSE06 and 0.8 in r²SCAN, and up to 1.1 and 1.7 too low (MgO), and seven faces' affinities 0.3 and 0.4 eV off on average, and up to 0.9 and 1.2; the surface energy is untested."}, "notes": ["The band edges are the crystal's own, and leave out the face's states in the gap.", "The cut isn't flat, but goes round some atoms.", "The cut breaks 6.1 In–O (2.10 to 2.17 Å) and 3.1 Mg–O (2.06 Å) bonds per nm², for the two new faces together.", "The slab is bare and stoichiometric. A learned potential (PET-OMat) chose its cut and starting positions, from which r²SCAN relaxed it, with its middle held. A reconstruction may have been missed.", "The remaining notes are on the crystal's structure and ground state.", "In a wide-gap oxide of Ti, V, Nb, Ta, Mo or W, the gap in r²SCAN is typically 0 to 15% below the measured edge of absorption, by our tests."], "values": {"surface_energy_J_per_m2": 0.76, "ionisation_energy_eV": 8.86, "electron_affinity_eV": 5.13, "ionisation_energy_hse06_eV": 9.64, "electron_affinity_hse06_eV": 4.86, "gap_at_face_eV": 2.83, "filled_surface_states_above_valence_top_eV": 0.9, "tensile_surface_stress_averaged_over_directions_N_per_m": 1.1, "outer_atoms_move_out_from_slab_middle_A": {"O": 0.78}}, "structure": {"cell": {"a": 6.988, "b": 8.45, "c": 9.759, "alpha": 96.18, "beta": 106.52, "gamma": 101.67}, "sites": [["Li", "2i", 0.0411, 0.1075, 0.3004], ["Mg", "2i", 0.4609, 0.3058, 0.5061], ["In", "2i", 0.2459, 0.6979, 0.9045], ["Mo", "2i", 0.017, 0.2995, 0.617], ["Mo", "2i", 0.3018, 0.3973, 0.1659], ["Mo", "2i", 0.4943, 0.0072, 0.2486], ["O", "2i", 0.002, 0.1244, 0.695], ["O", "2i", 0.0582, 0.2667, 0.1469], ["O", "2i", 0.1492, 0.2804, 0.4863], ["O", "2i", 0.1506, 0.4762, 0.7565], ["O", "2i", 0.2353, 0.6873, 0.4689], ["O", "2i", 0.2492, 0.5629, 0.0814], ["O", "2i", 0.267, 0.8755, 0.7614], ["O", "2i", 0.3393, 0.9051, 0.074], ["O", "2i", 0.3623, 0.1406, 0.3163], ["O", "2i", 0.4397, 0.2971, 0.0734], ["O", "2i", 0.4448, 0.4752, 0.351], ["O", "2i", 0.4568, 0.136, 0.6398]], "relaxed_in": "r²SCAN", "starting_structure": "a calculated one from the Materials Project", "slab": {"atoms": 108, "thickness_A": 24.4, "surface_cell": {"a": 6.99, "b": 9.76, "gamma": 73.5}}}, "ground_state": {"method": "r²SCAN", "program": "dft", "energy_above_hull_meV_per_atom": 0, "magnetic_order": "none"}, "run_times": {"this_property": ["The learned potential PET-OMat, first guess at the structure, which DFT may not use (36 atoms): 11 s on 4 vCPUs (Intel Xeon).", "The learned potential PET-OMat, screening and relaxations of candidate slabs, 3 runs (at most 128 atoms): from 2.2 min (1 face) to 16 min (14 faces) on 16 vCPUs (AMD EPYC), summing to 21 min.", "r²SCAN relaxation in a fixed cell, 6 runs (6 k-points, cell with vacuum): from 33 s (72 atoms, 7 steps) to 88 s (108 atoms, 6 steps) on 16 vCPUs (Intel Xeon), summing to 6.2 min.", "r²SCAN single point, 12 runs: from 10 s (36 atoms, 24 k-points) to 1.8 min (108 atoms, 9 k-points, cell with vacuum) on 16 vCPUs, summing to 6.7 min.", "r²SCAN single point with band energies, 4 runs: from 9 s (36 atoms, 18 k-points, bands at 1 k-point) to 1.8 min (108 atoms, 9 k-points, bands at 17 k-points, cell with vacuum) on 16 vCPUs (Intel Xeon), summing to 5.0 min.", "r²SCAN single point with band energies (36 atoms, 12 k-points, bands at 1 k-point): 9 s on 4 vCPUs (AMD EPYC).", "HSE06 single point with band energies (36 atoms, 12 k-points, bands at 1 k-point): 40 s on 16 vCPUs (Intel Xeon).", "HSE06 single point, 3 runs (72 atoms, 4 k-points, cell with vacuum): 1.7 to 2.6 min each on 16 vCPUs (Intel Xeon), summing to 6.4 min.", "Together these used 12 vCPU-hours.", "These runs were for 3 cuts of its faces together."]}}